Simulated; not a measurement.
{"formula": "Rb2SnSb", "space_group": "Pbcm", "property": "Mössbauer parameters", "of": {"nucleus": "121Sb"}, "method": {"name": "r²SCAN+rVV10", "program": "dft", "known_error": "In our tests its isomer shifts missed 16 measured ones by 0.5 mm/s on average, and its quadrupole couplings missed 83 measured ones of various elements, three of them Sb's, by 10% in the median."}, "notes": ["The parameters are for atoms at rest. Velocities are for the γ ray of 37.13 keV. The coupling is eQVzz, for the ground level's tabulated quadrupole moment Q of −543 mb (Stone, IAEA, INDC(NDS)-0833, 2021).", "The isomer shift is against InSb, from the density at the nucleus by a straight line that is fitted to the measured shifts of 16 sites. In our tests that line put InSb itself at +0.47 mm/s, and not at zero. How well it ranks similar crystals hasn't been tested.", "Spin–orbit coupling is left out, which can move the gradients at and beside Sn and Sb. In our tests it moved some heavy elements' by next to nothing, and Bi's in Bi₂Se₃ by over half."], "caution": "The crystal's structure or ground state is in some doubt; see the notes after the results.", "values": {"sites": {"Sb": {"isomer_shift_mm_per_s": 0.2, "quadrupole_coupling_mm_per_s": 13.05, "Vzz_1e21_V_per_m2": -29.8, "asymmetry": 0.26, "Vzz_axis": "at 88° to its shortest bond (to Sn)"}}}, "structure": {"cell": {"a": 6.976, "b": 13.601, "c": 6.477}, "sites": [["Rb", "4d", 0.109, 0.1603, 0.25], ["Rb", "4d", 0.3315, 0.4864, 0.25], ["Sn", "4c", 0.5933, 0.25, 0], ["Sb", "4d", 0.1717, 0.8858, 0.25]], "relaxed_in": "r²SCAN+rVV10", "starting_structure": "a calculated one, made by putting other elements into a structure from the Materials Project or the Crystallography Open Database and relaxing it with the learned potential PET-OMat"}, "ground_state": {"method": "r²SCAN+rVV10", "program": "dft", "energy_above_hull_meV_per_atom": 0, "magnetic_order": "none"}, "notes_on_the_results": {"notes": ["By Löwdin's projections, Sb's valence shell holds 1.71 s and 4.11 p electrons, of which the p orbital along the axis of Vzz holds 1.68 electrons, and the two across it 1.22 each on average. These counts move charge from anions to cations, so they compare only between sites with like neighbours, and to about 0.03 electron. In our tests such counts followed large changes of a gradient, but not always those of about 10%. In a few test crystals an s electron was worth about −19 mm/s of shift, and a p electron +1.", "The remaining notes are on the crystal's structure and ground state.", "The ground state's bands, in r²SCAN+rVV10, touch or overlap only slightly, and that functional can close a real gap."]}, "run_times": {"this_property": ["r²SCAN+rVV10 single point with electric field gradients, 2 runs (16 atoms): 20 s (144 k-points) and 33 s (320 k-points) on 16 vCPUs (Intel Xeon).", "r²SCAN+rVV10 single point (16 atoms, 144 k-points): 26 s on 16 vCPUs (Intel Xeon).", "Together these used 21 vCPU-minutes."]}}